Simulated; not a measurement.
{"formula": "BaSrTi2O6", "space_group": "Fm-3m", "property": "the band gap in the modified Becke–Johnson potential, a semilocal stand-in for a hybrid", "method": {"name": "the mBJ potential, starting from the crystal as relaxed in r²SCAN", "program": "VASP 6.6.1", "run_in": "mBJ", "in_general": "Tran and Blaha's potential (2009) is made for gaps. It is self-consistent on the ground state's structure and magnetic order, without spin–orbit coupling. In our tests against measured gaps, it erred by 0.2 eV without bias for 29 common s–p semiconductors, where r²SCAN was 0.55 too low. mBJ averaged 0.7 too low for wide-gap insulators, 0.4 for empty d shells and 1.3 for copper(I). Open d shells can be far off. VASP gives the potential and its levels, and our own scripts find the band edges.", "caveats": ["The authors of mBJ fitted its two parameters to the measured band gaps of 23 solids, and this crystal may have been among them.", "The real crystal has Ba and Sr at random. This is an ordered cubic model of it, in which they alternate."]}, "structure": {"cell": {"a": 7.905}, "sites": [["Ba", "4a", 0, 0, 0], ["Sr", "4b", 0.5, 0.5, 0.5], ["Ti", "8c", 0.25, 0.25, 0.25], ["O", "24d", 0, 0.25, 0.25]], "relaxed_in": "r²SCAN", "starting_structure": "a guess, made by putting Sr on some of the Ba sites of a supercell of BaTiO3"}, "values": {"band_gap_in_mBJ_in_eV": 2.6, "excess_of_the_least_direct_gap_over_the_band_gap_in_mBJ_in_eV": 0}, "notes_on_the_results": {"notes": ["Band gap in mBJ, by VASP, on the structure that r²SCAN gave: 2.60 eV, direct, at Γ.", "The potential's strength c, which follows from the cell's mean of |∇ρ|/ρ, is 1.40. Becke and Johnson's own potential has c = 1.", "Band gap in r²SCAN itself, by our DFT code in the ground state: 2.21 eV, direct, at Γ."]}, "run_times": {"this_calculation": ["VASP, mBJ ground state and band-edge search (10 atoms, 4×4×4 k-mesh): 2.0 min on 16 vCPUs (Intel Xeon)."]}}